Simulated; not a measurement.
{"formula": "Pb2HgO2I2", "space_group": "C2/m", "property": "one free layer's structure and bands, and the energy to peel it off the crystal", "method": {"name": "r²SCAN+rVV10, with HSE06 for the gap that is marked so", "program": "dft", "known_error": "In our tests its exfoliation energies lay within the wide scatter of measurements for three crystals and 35% under the one measurement for a fourth, the gaps of 11 monolayers were on average a fifth narrower than tunnelling spectra give on a substrate (which itself narrows them), and the ionisation energies of three dichalcogenides were within 0.15 eV of the usual values on a substrate, so that with the narrow gaps their affinities came out 0.4 to 0.6 eV too large, while wide-gap BN's ionisation energy was 1.5 eV too small. Those tests were all without HSE06."}, "notes": ["Here k is in the reciprocal vectors of the layer's cell.", "The layer's other figures leave out spin–orbit coupling.", "The layer was relaxed with about 14 Å of vacuum between its images, keeping its symmetry, and wasn't tested for distortions or unstable vibrations. Its cell is converged to about 0.3% by its stress, with any steps made between relaxations in fixed cells.", "The space group and the ground state are the bulk crystal's, as are the sizes of the errors in the later notes, though their warnings about the method hold for the layer too.", "The remaining notes are on the crystal's structure and ground state.", "The gap in r²SCAN+rVV10 is typically 20 to 30% too narrow, by our tests.", "With spin–orbit coupling a gap in r²SCAN+rVV10 is usually too narrow, so it needn't be nearer the real one than the gap without."], "caution": "Some of these results are doubtful; see the notes after them.", "values": {"exfoliation_energy_meV_per_Å2": 24.9, "exfoliation_energy_meV_per_atom": 88, "layer_band_gap_eV": 2.62, "layer_gap_is_direct": false, "layer_least_direct_gap_eV": 2.93, "layer_valence_top_at": "k = (0, 0.5)", "layer_conduction_bottom_at": "a point near k = (0.33, −0.17)", "layer_band_gap_hse06_eV": 3.24, "layer_band_gap_with_spin_orbit_eV": 2.21, "layer_ionisation_energy_eV": 6.04, "layer_electron_affinity_eV": 3.42, "layer_magnetic_order": "none", "layer_thickness_between_outermost_nuclei_Å": 5.03, "layer_strain_when_freed_percent": {"least": -1.5, "greatest": 0.5}, "layer_spacing_in_the_crystal_Å": 7.23, "shortest_contact_between_layers_Å": 3.85}, "structure": {"free_layer": {"layer_group_in_its_standard_setting": "c2/m11", "cell": {"a": 4.116, "b": 6.312, "gamma": 109.03}, "columns": ["element", "x", "y", "height_Å"], "atoms": [["Pb", 0.2291, 0.4582, -1.553], ["Pb", 0.7709, 0.5419, 1.553], ["Hg", 0.5, 0.0, 0.0], ["O", 0.6699, 0.3397, -0.402], ["O", 0.3301, 0.6603, 0.402], ["I", 0.9371, 0.8742, -2.513], ["I", 0.0629, 0.1258, 2.513]], "relaxed_in": "r²SCAN+rVV10"}, "bulk_crystal": {"cell": {"a": 12.11, "b": 4.097, "c": 8.621, "beta": 123.05}, "sites": [["Pb", "4i", 0.19, 0, 0.7847], ["Hg", "2a", 0, 0, 0], ["O", "4i", 0.1895, 0, 0.056], ["I", "4i", 0.4264, 0, 0.6574]], "relaxed_in": "r²SCAN+rVV10", "starting_structure": "a calculated one, made by putting other elements into a structure from the Materials Project or the Crystallography Open Database and relaxing it with the learned potential PET-OMat"}}, "ground_state": {"method": "r²SCAN+rVV10", "program": "dft", "energy_above_hull_meV_per_atom": 0, "magnetic_order": "none"}, "notes_on_the_results": {"notes": ["Where the edges lie is less sure than the gap, since other valleys may come close.", "In HSE06, by the DFT code, at the same positions and without spin–orbit coupling, the layer's gap is 3.24 eV, indirect by 0.17 eV. The crystal's gap in HSE06 is 2.64 eV.", "In the DFT code's r²SCAN+rVV10, the layer's gap is 2.21 eV with spin–orbit coupling and 2.62 eV without.", "The shortest contact between the crystal's layers is Pb–I, which may be partly a chemical bond, unlike those in the van der Waals crystals of our tests."]}, "run_times": {"this_property": ["r²SCAN+rVV10 single point, 7 runs (7 atoms): from 7 s to 22 s (both of those: 144 k-points) on 4 vCPUs, summing to 94 s.", "r²SCAN+rVV10 single point, 2 runs (7 atoms, 144 k-points): 3 s each on one H100 GPU.", "r²SCAN+rVV10 relaxation in a fixed cell, 4 runs (7 atoms, 36 k-points, cell with vacuum): from 10 s to 22 s (both of those: 5 steps) on 4 vCPUs (Intel Xeon), summing to 58 s.", "r²SCAN+rVV10 single point, 2 runs (7 atoms, cell with vacuum): 9 s (15 k-points) and 12 s (36 k-points) on 4 vCPUs (Intel Xeon).", "r²SCAN+rVV10 single point with band energies, 4 runs (7 atoms, cell with vacuum): from 11 s (36 k-points, bands at 48 k-points) to 14 s (24 k-points, bands at 48 k-points) on 16 vCPUs (Intel Xeon), summing to 47 s.", "HSE06 single point with band energies, 2 runs (7 atoms): 21 s (72 k-points, bands at 4 k-points) and 36 s (20 k-points, bands at 8 k-points) on 16 vCPUs (Intel Xeon).", "r²SCAN+rVV10+SOC single point with band energies, 2 runs (7 atoms, 15 k-points, cell with vacuum): 11 s (bands at 12 k-points) and 13 s (with a search for the band edges over many further k-points) on 16 vCPUs.", "Together these used 46 vCPU-minutes and 6 s of an H100."]}}